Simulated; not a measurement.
{"formula": "InAl7N8", "space_group": "Cm", "property": "a calculation that gave no result", "of": {"calculation": "full electron–phonon transport", "settings": {"carriers": "holes"}}, "method": {"name": "An attempt at the Boltzmann equation with all phonons and electron–phonon matrix elements in PBEsol at the structure given", "program": "ABINIT 10.8.3, and our DFT code for HSE06's bands"}, "notes": ["The remaining notes are on the crystal's structure and ground state.", "The gap in r²SCAN is typically 20 to 30% too narrow, by our tests."], "structure": {"cell": {"a": 10.17, "b": 6.314, "c": 7.463, "beta": 132.77}, "sites": [["In", "2a", 0, 0, 0], ["Al", "2a", 0.0872, 0, 0.6678], ["Al", "2a", 0.5007, 0, 0.0077], ["Al", "2a", 0.5767, 0, 0.6676], ["Al", "4b", 0.2497, 0.2528, 0.5039], ["Al", "4b", 0.3372, 0.2498, 0.1753], ["N", "2a", 0.2086, 0, 0.0022], ["N", "2a", 0.277, 0, 0.6696], ["N", "2a", 0.6919, 0, 0.0059], ["N", "2a", 0.7505, 0, 0.6437], ["N", "4b", 0.0273, 0.2674, 0.1858], ["N", "4b", 0.4389, 0.2528, 0.5055]], "relaxed_in": "r²SCAN", "starting_structure": "an ordered model of a disordered alloy, made by putting other elements into a structure from the Materials Project or the Crystallography Open Database and relaxing it with the learned potential PET-OMat"}, "ground_state": {"method": "r²SCAN", "program": "our DFT code", "energy_above_hull_meV_per_atom": 46, "magnetic_order": "none"}, "notes_on_the_results": {"notes": ["It was stopped before it finished."]}, "run_times": {"this_calculation": ["ABINIT, PBEsol search for band valleys with its ground state (16 atoms, bands with spin–orbit coupling): 60 min on 32 vCPUs (AMD EPYC).", "ABINIT, PBEsol DFPT electron–phonon coupling with its ground state and iterative Boltzmann mobilities, unfinished (16 atoms, 3×3×3 q-mesh, bands with spin–orbit coupling): 20 h on 60 vCPUs (AMD EPYC)."]}}